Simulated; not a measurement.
{"material": "Nb on O-terminated diamond(001)", "family": "contacts to diamond", "design": {"semiconductor": "diamond", "face": "(001)", "contact": "Nb", "termination": "O"}, "name": "Nb on O-terminated diamond(001)", "semiconductor": "diamond", "semiconductor_face": "(001)", "contact": "Nb", "contact_structure": "bcc", "contact_space_group": "Im-3m", "spin": "none, so any magnetic order is left out", "terminating_element": "O", "segregated_element": null, "method": "Periodic cells of alternating semiconductor and contact, each with two interfaces and its own orientation of the contact, which takes the strain. The learned potential PET-MAD chose each cell's endings and arrangement. Our DFT code then relaxed all but the semiconductor's middle in r²SCAN (PAW, 480 eV). A barrier joins r²SCAN's Fermi level to the bulk's HSE06 band edges through the electrostatic potential in that middle, with spin–orbit coupling in the valence edge. It and the interface energy are means of the cell's two interfaces. The interface energy is against the bulk semiconductor and the strained contact, whose strain energy is the learned potential's, at the chemical potentials given, which are in the middle of any range that is left free, and against the pure element for any added atoms. That with no reservoir has each cell at the potentials that favour it least, of those that the two crystals allow. A relaxation has settled once its forces are under 0.12 eV/Å and the next step promises under 0.03 eV, or once they are under 0.35 eV/Å and two steps have gained under 0.03 eV.", "check_against_measurements": {"summary": "This method failed its comparison with measurements on such contacts. Against published hole barriers of 38 contacts on bare or terminated diamond, it was 0.62 eV off (root mean square), and 0.31 eV too high on average. The difference between two contacts or terminations was 0.66 eV off, which ties with the 0.67 eV of predicting none. Compounds and interface energies are unchecked. That comparison came before terminated faces were made to keep their order, and a rerun of most of those cases was no better. The calculated gap is 5.30 eV, against a measured 5.47 (as quoted by Baumann and Nemanich, Journal of Applied Physics 83, 2072, 1998). So these values are this method's, and aren't known to be a real contact's.", "properties": {}}, "notes": ["with one cell, the barrier is that of the arrangement found, and another search could give a different one", "the interface energy includes the added atoms' binding, against their own gas or crystal, so it can be negative", "every interface is clean and at 0 K; the search lets the outer 3 to 4 Å of each crystal mix, which for a reactive metal can take up most or all of the contact, as that may be only 11 Å thick", "the search is short and can miss the lowest arrangement, and the barriers have no image lowering or band bending", "the k-mesh is shifted to leave out the zone's centre, so states at a band's very edge aren't sampled; a negative barrier means that the Fermi level lies in the band, and its size is rough", "VASP supplied the band edges' small steps from the k-mesh to the true extrema, and the spin–orbit shift", "each face has one terminating atom for each of its outer atoms, and the search favoured arrangements that keep that layer on it under the contact"], "electron_barrier_eV": 3.47, "hole_barrier_eV": 1.82, "hse06_band_gap_eV": 5.3, "interface_energy_J_per_m2": -4.8, "interface_energy_with_no_reservoir_J_per_m2": -4.8, "values_are": "means over the cells", "cells_without_a_result": 0, "barrier_standard_error_eV": 0.52, "barrier_standard_error_is": "from the 0.52 eV by which such a contact's cells usually scatter", "chemical_potentials_against_the_elements_eV": {"C": 0.0, "Nb": 0.0}, "cells": [{"contact_face": "(110)", "contact_strains_percent": [5.6, -6.6], "area_angstrom2": 38.0, "formula": "C120Nb30O12", "electron_barrier_eV": 3.47, "hole_barrier_eV": 1.82, "interface_energy_J_per_m2": -4.8, "k_mesh": [6, 4, 1], "largest_force_eV_per_angstrom": 0.204, "relaxation_settled": true, "thickest_mixed_layer_angstrom": 0.0, "contact_atoms": 30, "contact_atoms_over_3.6_angstrom_from_the_semiconductors": 20, "structure_from_the_learned_potential": {"lattice_angstrom": [[2.518, 5.035, 0.0], [-5.035, 5.035, 0.0], [1.277, -3.461, 34.283]], "species": ["Nb", "Nb", "Nb", "Nb", "Nb", "Nb", "Nb", "Nb", "Nb", "Nb", "O", "O", "O", "O", "O", "O", "C", "C", "C", "C", "C", "C", "C", "C", "C", "C", "C", "C", "C", "C", "C", "C", "C", "C", "C", "C", "C", "C", "C", "C", "C", "C", "C", "C", "C", "C", "C", "C", "C", "C", "C", "C", "C", "C", "C", "C", "C", "C", "C", "C", "C", "C", "C", "C", "C", "C", "C", "C", "C", "C", "C", "C", "C", "C", "C", "C", "C", "C", "C", "C", "C", "C", "C", "C", "C", "C", "C", "C", "C", "C", "C", "C", "C", "C", "C", "C", "C", "C", "C", "C", "C", "C", "C", "C", "C", "C", "C", "C", "C", "C", "C", "C", "C", "C", "C", "C", "C", "C", "C", "C", "C", "C", "C", "C", "C", "C", "C", "C", "C", "C", "C", "C", "C", "C", "C", "C", "O", "O", "O", "O", "O", "O", "Nb", "Nb", "Nb", "Nb", "Nb", "Nb", "Nb", "Nb", "Nb", "Nb", "Nb", "Nb", "Nb", "Nb", "Nb", "Nb", "Nb", "Nb", "Nb", "Nb"], "cartesian_positions_angstrom": [[-1.264, 1.431, -13.181], [1.258, 3.446, -13.178], [-1.259, 4.463, -13.12], [-3.779, 5.464, -13.1], [-1.261, 7.476, -13.071], [-0.007, 2.458, -10.89], [-2.573, 9.455, -10.804], [0.035, 5.489, -10.811], [-2.496, 3.551, -10.661], [-2.536, 6.414, -10.578], [-1.308, 4.968, -9.297], [-3.731, 4.983, -9.29], [1.293, 2.58, -9.273], [-1.246, 7.556, -9.263], [-1.269, 2.505, -9.243], [1.281, 5.076, -9.211], [-3.765, 4.586, -7.949], [-1.26, 4.593, -7.947], [-1.256, 7.973, -7.94], [-1.255, 2.946, -7.939], [1.26, 2.968, -7.948], [1.26, 4.611, -7.929], [-2.522, 7.629, -7.132], [-2.514, 4.948, -7.128], [0.005, 2.601, -7.134], [0.001, 4.958, -7.131], [-2.515, 2.593, -7.127], [-2.509, 9.988, -7.132], [-0.003, 6.295, -6.31], [-2.52, 6.289, -6.305], [-0.002, 1.257, -6.317], [-2.52, 3.768, -6.147], [-0.003, 3.777, -6.147], [-2.514, 8.812, -6.144], [1.258, 6.294, -5.386], [-3.78, 6.294, -5.386], [-1.267, 6.294, -5.379], [-1.26, 3.778, -5.296], [1.261, 3.776, -5.295], [-3.776, 3.778, -5.289], [-1.258, 2.508, -4.454], [1.256, 5.044, -4.45], [-1.256, 5.044, -4.45], [-3.777, 5.049, -4.447], [-3.777, 7.544, -4.451], [-1.26, 7.543, -4.452], [0.0, 0.0, -3.561], [0.0, 2.518, -3.561], [0.0, 5.036, -3.561], [0.0, 7.553, -3.561], [-2.518, 5.036, -3.561], [-2.518, 7.553, -3.561], [0.0, 1.259, -2.67], [0.0, 3.777, -2.67], [0.0, 6.294, -2.67], [-2.518, 3.777, -2.67], [-2.518, 6.294, -2.67], [-2.518, 8.812, -2.67], [-1.259, 8.812, -1.78], [-3.777, 6.294, -1.78], [1.259, 3.777, -1.78], [-1.259, 1.259, -1.78], [-1.259, 3.777, -1.78], [-1.259, 6.294, -1.78], [-3.777, 5.036, -0.89], [-3.777, 7.553, -0.89], [1.259, 5.036, -0.89], [-1.259, 2.518, -0.89], [-1.259, 5.036, -0.89], [-1.259, 7.553, -0.89], [0.0, 7.553, 0.0], [-2.518, 5.036, 0.0], [-2.518, 7.553, 0.0], [0.0, 0.0, 0.0], [0.0, 2.518, 0.0], [0.0, 5.036, 0.0], [-2.518, 3.777, 0.89], [-2.518, 6.294, 0.89], [-2.518, 8.812, 0.89], [0.0, 1.259, 0.89], [0.0, 3.777, 0.89], [0.0, 6.294, 0.89], [-1.259, 1.259, 1.78], [-1.259, 3.777, 1.78], [-1.259, 6.294, 1.78], [-1.259, 8.812, 1.78], [-3.777, 6.294, 1.78], [1.259, 3.777, 1.78], [-1.259, 2.518, 2.67], [-1.259, 5.036, 2.67], [-1.259, 7.553, 2.67], [-3.777, 5.036, 2.67], [-3.777, 7.553, 2.67], [1.259, 5.036, 2.67], [0.0, 0.0, 3.561], [0.0, 2.518, 3.561], [0.0, 5.036, 3.561], [-2.518, 2.518, 3.561], [-2.518, 5.036, 3.561], [-2.518, 7.553, 3.561], [-2.517, 3.788, 4.447], [0.003, 6.281, 4.449], [-2.52, 6.283, 4.447], [0.003, 3.792, 4.451], [0.002, 1.245, 4.449], [-2.513, 8.822, 4.448], [1.263, 3.792, 5.334], [1.261, 6.278, 5.337], [-3.775, 6.281, 5.34], [-3.773, 3.789, 5.334], [-1.26, 6.284, 5.331], [-1.258, 3.786, 5.336], [-3.776, 7.556, 6.174], [-1.259, 7.552, 6.175], [-1.255, 2.513, 6.175], [1.261, 5.035, 6.275], [-1.26, 5.038, 6.269], [-3.773, 5.031, 6.277], [-2.516, 7.558, 7.032], [-2.517, 2.517, 7.03], [0.003, 2.523, 7.035], [-2.514, 5.035, 7.2], [2.521, 5.035, 7.201], [-0.004, 5.041, 7.197], [0.006, 1.339, 8.017], [0.0, 6.378, 8.009], [-2.517, 8.735, 8.011], [-2.518, 6.378, 8.016], [-2.514, 3.691, 8.019], [-0.007, 3.703, 8.019], [-1.255, 1.686, 8.812], [1.255, 3.356, 8.815], [-3.771, 6.747, 8.831], [-1.26, 6.737, 8.824], [-1.26, 3.331, 8.838], [-1.254, 8.386, 8.828], [1.236, 6.254, 10.097], [1.266, 3.812, 10.107], [-1.235, 8.796, 10.156], [-1.286, 6.332, 10.157], [-1.313, 3.708, 10.18], [-3.721, 6.383, 10.179], [-2.514, 5.024, 11.467], [-2.567, 7.883, 11.564], [0.061, 7.172, 11.59], [-0.033, 0.988, 11.742], [0.03, 3.997, 11.759], [-3.784, 4.005, 13.964], [-1.253, 6.023, 13.965], [-3.773, 7.021, 14.033], [-1.265, 3.006, 14.042], [1.257, 5.017, 14.065], [-2.511, 5.016, 16.356], [-0.001, 7.034, 16.376], [0.0, 4.008, 16.391], [0.008, 0.978, 16.39], [-2.504, 8.03, 16.369], [-3.759, 4.01, 18.775], [-1.237, 6.018, 18.785], [-1.243, 2.997, 18.813], [1.267, 5.018, 18.808], [-3.766, 7.037, 18.789]]}, "structure_relaxed_in_r2scan": {"lattice_angstrom": [[2.518, 5.035, 0.0], [-5.035, 5.035, 0.0], [1.274, -3.45, 34.281]], "species": ["Nb", "Nb", "Nb", "Nb", "Nb", "Nb", "Nb", "Nb", "Nb", "Nb", "O", "O", "O", "O", "O", "O", "C", "C", "C", "C", "C", "C", "C", "C", "C", "C", "C", "C", "C", "C", "C", "C", "C", "C", "C", "C", "C", "C", "C", "C", "C", "C", "C", "C", "C", "C", "C", "C", "C", "C", "C", "C", "C", "C", "C", "C", "C", "C", "C", "C", "C", "C", "C", "C", "C", "C", "C", "C", "C", "C", "C", "C", "C", "C", "C", "C", "C", "C", "C", "C", "C", "C", "C", "C", "C", "C", "C", "C", "C", "C", "C", "C", "C", "C", "C", "C", "C", "C", "C", "C", "C", "C", "C", "C", "C", "C", "C", "C", "C", "C", "C", "C", "C", "C", "C", "C", "C", "C", "C", "C", "C", "C", "C", "C", "C", "C", "C", "C", "C", "C", "C", "C", "C", "C", "C", "C", "O", "O", "O", "O", "O", "O", "Nb", "Nb", "Nb", "Nb", "Nb", "Nb", "Nb", "Nb", "Nb", "Nb", "Nb", "Nb", "Nb", "Nb", "Nb", "Nb", "Nb", "Nb", "Nb", "Nb"], "cartesian_positions_angstrom": [[-1.263, 1.417, -13.18], [1.25, 3.44, -13.185], [-1.262, 4.449, -13.165], [-3.778, 5.45, -13.145], [-1.267, 7.466, -13.12], [-0.01, 2.438, -10.852], [-2.546, 9.444, -10.818], [0.02, 5.457, -10.811], [-2.509, 3.508, -10.744], [-2.528, 6.41, -10.644], [-1.309, 5.02, -9.265], [-3.72, 4.985, -9.288], [1.284, 2.522, -9.243], [-1.274, 7.583, -9.282], [-1.29, 2.538, -9.242], [1.277, 5.03, -9.221], [-3.769, 4.598, -7.958], [-1.256, 4.607, -7.946], [-1.268, 7.982, -7.96], [-1.258, 2.958, -7.94], [1.257, 2.943, -7.938], [1.258, 4.596, -7.932], [-2.519, 7.626, -7.131], [-2.516, 4.959, -7.136], [-0.002, 2.591, -7.127], [0.002, 4.962, -7.128], [-2.521, 2.599, -7.134], [-2.514, 9.989, -7.133], [-0.001, 6.299, -6.317], [-2.518, 6.291, -6.314], [0.004, 1.253, -6.314], [-2.519, 3.779, -6.153], [-0.002, 3.776, -6.15], [-2.517, 8.808, -6.15], [1.259, 6.296, -5.392], [-3.774, 6.293, -5.384], [-1.259, 6.294, -5.389], [-1.26, 3.776, -5.296], [1.257, 3.78, -5.295], [-3.776, 3.774, -5.299], [-1.259, 2.509, -4.45], [1.259, 5.048, -4.451], [-1.259, 5.043, -4.45], [-3.777, 5.039, -4.45], [-3.776, 7.547, -4.451], [-1.259, 7.544, -4.451], [0.0, 0.0, -3.561], [0.0, 2.518, -3.561], [0.0, 5.036, -3.561], [0.0, 7.553, -3.561], [-2.518, 5.036, -3.561], [-2.518, 7.553, -3.561], [0.0, 1.259, -2.67], [0.0, 3.777, -2.67], [0.0, 6.294, -2.67], [-2.518, 3.777, -2.67], [-2.518, 6.294, -2.67], [-2.518, 8.812, -2.67], [-1.259, 8.812, -1.78], [-3.777, 6.294, -1.78], [1.259, 3.777, -1.78], [-1.259, 1.259, -1.78], [-1.259, 3.777, -1.78], [-1.259, 6.294, -1.78], [-3.777, 5.036, -0.89], [-3.777, 7.553, -0.89], [1.259, 5.036, -0.89], [-1.259, 2.518, -0.89], [-1.259, 5.036, -0.89], [-1.259, 7.553, -0.89], [0.0, 7.553, 0.0], [-2.518, 5.036, 0.0], [-2.518, 7.553, 0.0], [0.0, 0.0, 0.0], [0.0, 2.518, 0.0], [0.0, 5.036, 0.0], [-2.518, 3.777, 0.89], [-2.518, 6.294, 0.89], [-2.518, 8.812, 0.89], [0.0, 1.259, 0.89], [0.0, 3.777, 0.89], [0.0, 6.294, 0.89], [-1.259, 1.259, 1.78], [-1.259, 3.777, 1.78], [-1.259, 6.294, 1.78], [-1.259, 8.812, 1.78], [-3.777, 6.294, 1.78], [1.259, 3.777, 1.78], [-1.259, 2.518, 2.67], [-1.259, 5.036, 2.67], [-1.259, 7.553, 2.67], [-3.777, 5.036, 2.67], [-3.777, 7.553, 2.67], [1.259, 5.036, 2.67], [0.0, 0.0, 3.561], [0.0, 2.518, 3.561], [0.0, 5.036, 3.561], [-2.518, 2.518, 3.561], [-2.518, 5.036, 3.561], [-2.518, 7.553, 3.561], [-2.516, 3.789, 4.451], [-0.001, 6.282, 4.451], [-2.517, 6.282, 4.451], [-0.0, 3.789, 4.451], [0.001, 1.246, 4.451], [-2.518, 8.825, 4.451], [1.258, 3.79, 5.341], [1.259, 6.282, 5.34], [-3.775, 6.282, 5.341], [-3.776, 3.787, 5.338], [-1.259, 6.281, 5.341], [-1.258, 3.79, 5.343], [-3.775, 7.554, 6.182], [-1.259, 7.553, 6.182], [-1.26, 2.517, 6.183], [1.264, 5.037, 6.282], [-1.26, 5.036, 6.284], [-3.779, 5.033, 6.278], [-2.514, 7.552, 7.039], [-2.522, 2.52, 7.039], [0.001, 2.52, 7.036], [-2.521, 5.036, 7.205], [2.52, 5.036, 7.21], [0.003, 5.038, 7.205], [-0.0, 1.338, 8.019], [-0.003, 6.374, 8.022], [-2.515, 8.733, 8.023], [-2.516, 6.371, 8.022], [-2.517, 3.701, 8.022], [0.001, 3.702, 8.017], [-1.259, 1.698, 8.825], [1.258, 3.337, 8.825], [-3.776, 6.723, 8.831], [-1.266, 6.732, 8.849], [-1.257, 3.349, 8.83], [-1.25, 8.38, 8.848], [1.229, 6.305, 10.118], [1.29, 3.764, 10.119], [-1.212, 8.768, 10.175], [-1.31, 6.345, 10.178], [-1.29, 3.775, 10.139], [-3.741, 6.298, 10.141], [-2.515, 5.023, 11.523], [-2.528, 7.97, 11.663], [0.017, 7.097, 11.674], [-0.019, 1.009, 11.725], [0.021, 3.994, 11.728], [-3.773, 4.008, 14.018], [-1.258, 6.028, 14.02], [-3.778, 7.032, 14.067], [-1.253, 3.006, 14.069], [1.259, 5.02, 14.069], [-2.514, 5.021, 16.378], [-0.0, 7.045, 16.393], [0.004, 4.018, 16.407], [0.002, 0.982, 16.398], [-2.508, 8.028, 16.385], [-3.769, 4.013, 18.768], [-1.248, 6.017, 18.772], [-1.25, 3.002, 18.79], [1.261, 5.029, 18.789], [-3.771, 7.047, 18.778]]}}], "run_times": ["structure search with the learned potential PET-MAD, 6 runs (162 to 255 atoms): 1,320 to 2,392 s each on 16 vCPUs (AMD EPYC).", "r²SCAN relaxation in our DFT code (162 atoms): 500 s on 16 vCPUs (AMD EPYC).", "r²SCAN single point in our DFT code (162 atoms): 347 s on 16 vCPUs (AMD EPYC)."]}